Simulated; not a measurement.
{"formula": "Sr4Ti3O10", "space_group": "I4/mmm", "property": "orbital make-up of the electronic states", "method": {"name": "r²SCAN, with Löwdin's projections of the states", "program": "our DFT code", "known_error": "In our tests on 61 crystals, our DFT code and VASP agreed within 0.05 eV on a centre and 1 point on a share nine times in ten, but another choice of orbitals often changes a share by 10 to 60% of itself, and typically moves a centre by 0.1 eV, or by 0.3 for an early metal's d and 0.7 for a metal's p."}, "notes": ["Our DFT code projects the states on free atoms' orbitals, made orthogonal by Löwdin's method, and our own script averages over energy, so counts and shares are approximate.", "A shell's centre is the mean energy of the middle 80% of its filled states, over all its element's atoms, and its marks are the means around their 10% and 90% points. Its count includes its share of the bonds, so a formally empty shell has one too.", "What a shell has below the lowest energy that is counted, as in the 2s bands of N, O and F, is left out, so its count can be short.", "Energies are from the valence-band top, and states are counted down to −12 eV. A shell may have gaps between its marks, so its centre is a mean and needn't be a level. Weight in a distant band can pull a mark far out, and the centre too.", "The shares of the highest filled and the lowest empty state are means over any states that are degenerate with them. Those within 0.3 eV can differ, since a flatter band nearby can outweigh that state.", "The rest of the states lies in shells that aren't named, such as most elements' outer s, or in no orbital, as between the atoms. Most metals' empty p shells aren't projected on, so their neighbours' counts and shares take in part of that weight.", "The empty d shell of Sr is projected on for the shares, and not for the counts.", "The d shell of Sr is wide enough to take in part of the neighbours' states, so its weight in the filled states can be too high.", "The remaining notes are on the crystal's structure and ground state.", "The gap in r²SCAN is typically 20 to 30% too narrow, by our tests."], "structure": {"cell": {"a": 3.905, "c": 28.146}, "sites": [["Sr", "4e", 0, 0, 0.2976], ["Sr", "4e", 0, 0, 0.4315], ["Ti", "2a", 0, 0, 0], ["Ti", "4e", 0, 0, 0.1401], ["O", "4c", 0, 0.5, 0], ["O", "4e", 0, 0, 0.0694], ["O", "4e", 0, 0, 0.2093], ["O", "8g", 0, 0.5, 0.1389]], "relaxed_in": "r²SCAN", "starting_structure": "a calculated one from the Materials Project"}, "values": {"filled_shells": {"Ti 3d": {"electrons_per_atom": 2.0, "centre_eV": -3.28, "lower_mark_eV": -4.3, "upper_mark_eV": -1.7}, "O 2p": {"electrons_per_atom": 5.1, "centre_eV": -2.14, "lower_mark_eV": -3.9, "upper_mark_eV": -0.6}}, "shares_within_0.3_eV_of_the_valence_band_top_percent": {"O 2p": 97, "Sr 4d": 2, "the rest": 1}, "shares_within_0.3_eV_of_the_conduction_band_bottom_percent": {"Ti 3d": 94, "O 2p": 3, "Sr 4d": 3}, "shares_of_the_highest_filled_state_percent": {"O 2p": 98, "Sr 4d": 1, "the rest": 1}, "shares_of_the_lowest_empty_state_percent": {"Ti 3d": 96, "Sr 4d": 4}}, "ground_state": {"method": "r²SCAN", "program": "our DFT code", "energy_above_hull_meV_per_atom": 0, "magnetic_order": "none"}, "run_times": {"this_property": ["Our DFT code, r²SCAN single point with density of states, 2 runs (17 atoms, 7×7×7 k-mesh, 14×14×14 k-mesh for the density of states): 30 to 38 s each on 16 vCPUs.", "Of these, the runs added for the analysis of the shells used 8.0 vCPU-minutes.", "Of these, the runs added for the analysis of the band edges used 10 vCPU-minutes."]}}